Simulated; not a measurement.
{"formula": "Ca2CrTaO6", "space_group": "P2_1/c", "property": "infrared spectrum", "method": {"name": "r²SCAN+U (U = 1 eV on Cr), from the harmonic vibrations at Γ and the Born charges, with those charges from Berry phases, and with the electronic permittivity in HSE06", "program": "dft", "known_error": "In our tests of r²SCAN on 200 measured infrared and Raman lines of 41 crystals, half of the frequencies were within 1.6% and nine in ten within 7%, soft ones worst, but no intensity was compared with a measurement; none of those tests was on a magnet."}, "notes": ["In our tests HSE06's electronic permittivity was 5% below the measured one in MnO, and 7 to 25% below PBEsol+U's in four oxides.", "By symmetry, the optical modes are 12Ag + 12Bg, seen in Raman spectra alone; and 17Au + 16Bu, seen in infrared spectra alone.", "Only a few kinds of bond are examined in naming a mode's motion, so it may also stretch others.", "The lines are at their harmonic, transverse frequencies. Stability away from Γ wasn't calculated. Intensities are areas, averaged over directions and for a mole of the formula as it's written. A relative one has the largest as 100, and is null where symmetry forbids the line. Brackets give the direction of the field that is absorbed. Only the main shares of the kinetic energy are given.", "The values leave out spin–orbit coupling.", "The remaining notes are on the crystal's structure and ground state.", "In our tests on oxides, the gap in r²SCAN with a U missed measured ones by 0.5 eV on average, and was about as often too wide as too narrow.", "r²SCAN+U can choose the wrong magnetic order, or give one to a crystal that really has none."], "caution": "Some of these results are doubtful; see the notes after them.", "values": {"infrared_active_lines": 33, "strongest_line_cm-1": 573, "its_intensity_km_per_mol": 1450, "total_intensity_km_per_mol": 11877, "highest_polar_longitudinal_frequency_cm-1": 783, "lines": [{"frequency_cm-1": 101, "symmetry": "Au (∥ b)", "relative_intensity": 0, "raman_active": false, "kinetic_energy": "Ta 66%, Ca 17%"}, {"frequency_cm-1": 111, "symmetry": "Bu (⊥ b)", "relative_intensity": 0, "raman_active": false, "kinetic_energy": "Ta 72%, Ca 16%"}, {"frequency_cm-1": 153, "symmetry": "Au (∥ b)", "relative_intensity": 0, "raman_active": false, "kinetic_energy": "Ca 77%"}, {"frequency_cm-1": 154, "symmetry": "Ag", "relative_intensity": null, "raman_active": true, "kinetic_energy": "O 78%, Ca 22%"}, {"frequency_cm-1": 156, "symmetry": "Au (∥ b)", "relative_intensity": 0, "raman_active": false, "kinetic_energy": "Ta 85%"}, {"frequency_cm-1": 169, "symmetry": "Bu (⊥ b)", "relative_intensity": 16, "raman_active": false, "kinetic_energy": "Ca 50%, O 33%, Cr 17%"}, {"frequency_cm-1": 172, "symmetry": "Ag", "relative_intensity": null, "raman_active": true, "kinetic_energy": "Ca 92%"}, {"frequency_cm-1": 185, "symmetry": "Au (∥ b)", "relative_intensity": 3, "raman_active": false, "kinetic_energy": "Ca 59%, Cr 17%, O 16%"}, {"frequency_cm-1": 185, "symmetry": "Bg", "relative_intensity": null, "raman_active": true, "kinetic_energy": "Ca 88%"}, {"frequency_cm-1": 187, "symmetry": "Bu (⊥ b)", "relative_intensity": 12, "raman_active": false, "kinetic_energy": "Ca 69%, Ta 17%"}, {"frequency_cm-1": 196, "symmetry": "Ag", "relative_intensity": null, "raman_active": true, "kinetic_energy": "Ca 89%"}, {"frequency_cm-1": 199, "symmetry": "Bg", "relative_intensity": null, "raman_active": true, "kinetic_energy": "O 93%"}, {"frequency_cm-1": 203, "symmetry": "Bg", "relative_intensity": null, "raman_active": true, "kinetic_energy": "O 96%"}, {"frequency_cm-1": 207, "symmetry": "Bu (⊥ b)", "relative_intensity": 10, "raman_active": false, "kinetic_energy": "Ca 63%, O 16%"}, {"frequency_cm-1": 218, "symmetry": "Au (∥ b)", "relative_intensity": 12, "raman_active": false, "kinetic_energy": "Ca 69%"}, {"frequency_cm-1": 223, "symmetry": "Bg", "relative_intensity": null, "raman_active": true, "kinetic_energy": "Ca 89%"}, {"frequency_cm-1": 245, "symmetry": "Bg", "relative_intensity": null, "raman_active": true, "kinetic_energy": "Ca 85%, O 15%"}, {"frequency_cm-1": 253, "symmetry": "Au (∥ b)", "relative_intensity": 19, "raman_active": false, "kinetic_energy": "Cr 44%, O 39%"}, {"frequency_cm-1": 256, "symmetry": "Ag", "relative_intensity": null, "raman_active": true, "kinetic_energy": "Ca 78%, O 22%"}, {"frequency_cm-1": 265, "symmetry": "Bu (⊥ b)", "relative_intensity": 75, "raman_active": false, "kinetic_energy": "O 54%, Ta 33%"}, {"frequency_cm-1": 271, "symmetry": "Au (∥ b)", "relative_intensity": 11, "raman_active": false, "kinetic_energy": "O 69%"}, {"frequency_cm-1": 271, "symmetry": "Bu (⊥ b)", "relative_intensity": 57, "raman_active": false, "kinetic_energy": "O 54%, Ta 27%, Cr 16%"}, {"frequency_cm-1": 283, "symmetry": "Au (∥ b)", "relative_intensity": 31, "raman_active": false, "kinetic_energy": "O 75%"}, {"frequency_cm-1": 285, "symmetry": "Ag", "relative_intensity": null, "raman_active": true, "kinetic_energy": "O 95%"}, {"frequency_cm-1": 292, "symmetry": "Bu (⊥ b)", "relative_intensity": 20, "raman_active": false, "kinetic_energy": "O 50%, Ca 27%, Ta 17%"}, {"frequency_cm-1": 303, "symmetry": "Au (∥ b)", "relative_intensity": 11, "raman_active": false, "kinetic_energy": "O 70%, Cr 19%"}, {"frequency_cm-1": 324, "symmetry": "Bu (⊥ b)", "relative_intensity": 6, "raman_active": false, "kinetic_energy": "O 61%, Cr 22%"}, {"frequency_cm-1": 325, "symmetry": "Ag", "relative_intensity": null, "raman_active": true, "kinetic_energy": "O 89%"}, {"frequency_cm-1": 326, "symmetry": "Bu (⊥ b)", "relative_intensity": 7, "raman_active": false, "kinetic_energy": "O 59%, Cr 28%"}, {"frequency_cm-1": 327, "symmetry": "Au (∥ b)", "relative_intensity": 7, "raman_active": false, "kinetic_energy": "O 45%, Ca 30%, Cr 17%"}, {"frequency_cm-1": 343, "symmetry": "Au (∥ b)", "relative_intensity": 40, "raman_active": false, "kinetic_energy": "O 69%, Cr 26%"}, {"frequency_cm-1": 350, "symmetry": "Bg", "relative_intensity": null, "raman_active": true, "kinetic_energy": "O 83%, Ca 17%"}, {"frequency_cm-1": 357, "symmetry": "Ag", "relative_intensity": null, "raman_active": true, "kinetic_energy": "O 97%"}, {"frequency_cm-1": 374, "symmetry": "Au (∥ b)", "relative_intensity": 38, "raman_active": false, "kinetic_energy": "Cr 62%, O 32%", "motion": "stretches Cr–O"}, {"frequency_cm-1": 379, "symmetry": "Bu (⊥ b)", "relative_intensity": 63, "raman_active": false, "kinetic_energy": "Cr 54%, O 42%", "motion": "stretches Cr–O"}, {"frequency_cm-1": 383, "symmetry": "Bu (⊥ b)", "relative_intensity": 35, "raman_active": false, "kinetic_energy": "Cr 50%, O 45%"}, {"frequency_cm-1": 383, "symmetry": "Bg", "relative_intensity": null, "raman_active": true, "kinetic_energy": "O 94%"}, {"frequency_cm-1": 387, "symmetry": "Bu (⊥ b)", "relative_intensity": 54, "raman_active": false, "kinetic_energy": "O 73%, Cr 23%"}, {"frequency_cm-1": 435, "symmetry": "Bu (⊥ b)", "relative_intensity": 3, "raman_active": false, "kinetic_energy": "O 58%, Cr 26%"}, {"frequency_cm-1": 437, "symmetry": "Au (∥ b)", "relative_intensity": 3, "raman_active": false, "kinetic_energy": "O 58%, Cr 30%"}, {"frequency_cm-1": 450, "symmetry": "Bg", "relative_intensity": null, "raman_active": true, "kinetic_energy": "O 99%"}, {"frequency_cm-1": 455, "symmetry": "Ag", "relative_intensity": null, "raman_active": true, "kinetic_energy": "O 100%"}, {"frequency_cm-1": 461, "symmetry": "Ag", "relative_intensity": null, "raman_active": true, "kinetic_energy": "O 100%"}, {"frequency_cm-1": 486, "symmetry": "Bg", "relative_intensity": null, "raman_active": true, "kinetic_energy": "O 100%"}, {"frequency_cm-1": 504, "symmetry": "Au (∥ b)", "relative_intensity": 2, "raman_active": false, "kinetic_energy": "O 69%, Cr 23%"}, {"frequency_cm-1": 545, "symmetry": "Bu (⊥ b)", "relative_intensity": 0, "raman_active": false, "kinetic_energy": "O 98%", "motion": "stretches Ta–O and Cr–O"}, {"frequency_cm-1": 552, "symmetry": "Au (∥ b)", "relative_intensity": 8, "raman_active": false, "kinetic_energy": "O 96%", "motion": "stretches Ta–O and Cr–O"}, {"frequency_cm-1": 559, "symmetry": "Au (∥ b)", "relative_intensity": 85, "raman_active": false, "kinetic_energy": "O 98%", "motion": "stretches Ta–O and Cr–O"}, {"frequency_cm-1": 567, "symmetry": "Au (∥ b)", "relative_intensity": 6, "raman_active": false, "kinetic_energy": "O 97%", "motion": "stretches Ta–O and Cr–O"}, {"frequency_cm-1": 573, "symmetry": "Bu (⊥ b)", "relative_intensity": 100, "raman_active": false, "kinetic_energy": "O 98%", "motion": "stretches Ta–O and Cr–O"}, {"frequency_cm-1": 578, "symmetry": "Bu (⊥ b)", "relative_intensity": 82, "raman_active": false, "kinetic_energy": "O 98%", "motion": "stretches Ta–O and Cr–O"}, {"frequency_cm-1": 625, "symmetry": "Bg", "relative_intensity": null, "raman_active": true, "kinetic_energy": "O 100%", "motion": "stretches Ta–O and Cr–O"}, {"frequency_cm-1": 627, "symmetry": "Ag", "relative_intensity": null, "raman_active": true, "kinetic_energy": "O 100%", "motion": "stretches Ta–O and Cr–O"}, {"frequency_cm-1": 633, "symmetry": "Ag", "relative_intensity": null, "raman_active": true, "kinetic_energy": "O 100%", "motion": "stretches Ta–O and Cr–O"}, {"frequency_cm-1": 765, "symmetry": "Bg", "relative_intensity": null, "raman_active": true, "kinetic_energy": "O 99%", "motion": "stretches Ta–O and Cr–O"}, {"frequency_cm-1": 812, "symmetry": "Bg", "relative_intensity": null, "raman_active": true, "kinetic_energy": "O 100%", "motion": "stretches Ta–O and Cr–O"}, {"frequency_cm-1": 829, "symmetry": "Ag", "relative_intensity": null, "raman_active": true, "kinetic_energy": "O 100%", "motion": "stretches Ta–O and Cr–O"}]}, "structure": {"cell": {"a": 5.406, "b": 5.517, "c": 9.393, "beta": 124.93}, "sites": [["Ca", "4e", 0.2383, 0.0454, 0.7486], ["Cr", "2a", 0, 0, 0], ["Ta", "2d", 0.5, 0, 0.5], ["O", "4e", 0.1639, 0.2067, 0.4574], ["O", "4e", 0.2495, 0.7088, 0.455], ["O", "4e", 0.3343, 0.0235, 0.2503]], "relaxed_in": "r²SCAN+U (U = 1 eV on Cr)", "starting_structure": "a calculated one from the Materials Project"}, "ground_state": {"method": "r²SCAN+U", "program": "dft", "energy_above_hull_meV_per_atom": 0, "magnetic_order": "antiferromagnetic"}, "notes_on_the_results": {"notes": ["The second strongest line, at 559 cm⁻¹, is 85% as strong as the strongest, so a small error could make them change places.", "The Born charges, as means over directions and each element's atoms, are 2.46 for Ca, 3.79 for Cr, 7.04 for Ta and −2.62 for O. A line's dipole needn't follow from the mean Born charges, since their principal values run from −4.49 to −1.60 for O.", "The remaining notes are on the crystal's structure and ground state.", "Learned potentials relaxed some other structures of this formula and put them higher, and DFT didn't calculate them, so one may still be lower."]}, "run_times": {"this_property": ["r²SCAN+U finite-difference Γ-point phonons with their ground state (20 atoms, 72 k-points, spin-polarised): 12 min on 16 vCPUs (AMD EPYC).", "r²SCAN+U single point with Berry-phase polarisation, 31 runs (20 atoms, 144 k-points, spin-polarised): 22 to 40 s each on 16 vCPUs (AMD EPYC), summing to 18 min.", "HSE06 single point (20 atoms, 24 k-points, spin-polarised): 32 s on 16 vCPUs (AMD EPYC).", "HSE06 DFPT permittivity and Born charges with their ground state (20 atoms, 24 k-points, further k-points of its own for the field's response, spin-polarised): 8.0 min on 32 vCPUs (AMD EPYC).", "Together these used 12 vCPU-hours."]}}